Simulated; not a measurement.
{"formula": "BaCaAg4In2", "space_group": "R-3m", "property": "Bader charges", "method": {"name": "r²SCAN, with Bader's analysis of the density", "program": "our DFT code", "known_error": "In our tests on over 100 crystals, our DFT code's and VASP's mean charges of an element differed by 0.01 e in the median, and by about 0.3 e at most, in perchlorates, where our DFT code's match a calculation with all the electrons."}, "notes": ["A Bader charge is not an oxidation state: in a salt it's usually smaller, and in an alloy it also counts how the atoms share the space.", "Our own script averages the atoms' charges, and gives any maximum of the density on a bond between two like atoms of a non-metal or metalloid to those atoms.", "Electrons between the atoms, as in an electride, count as an atom's unless the density has a maximum there."], "values": {"mean_charges_e": {"Ba": 1.27, "Ca": 1.41, "Ag": -0.63, "In": -0.07}, "mean_basin_volumes_Å3": {"Ba": 30.6, "Ca": 15.1, "Ag": 26.8, "In": 27.7}}, "structure": {"cell": {"a": 4.807, "c": 31.232}, "sites": [["Ba", "3a", 0, 0, 0], ["Ca", "3b", 0, 0, 0.5], ["Ag", "6c", 0, 0, 0.1104], ["Ag", "6c", 0, 0, 0.405], ["In", "6c", 0, 0, 0.2413]], "relaxed_in": "r²SCAN", "starting_structure": "a calculated one from the Alexandria database"}, "ground_state": {"method": "r²SCAN", "program": "our DFT code", "energy_above_hull_meV_per_atom": 77, "magnetic_order": "none"}, "run_times": {"this_property": ["Our DFT code, r²SCAN single point with Bader charges (8 atoms, 512 k-points): 29 s on 4 vCPUs (AMD EPYC)."]}}